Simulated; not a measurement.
{"formula": "CdBeS2", "space_group": "Pmc2_1", "property": "surface energy and band edges", "of": {"face": "(0 1 0)", "termination": "S, with Be at 0.22 Å beneath it as cut"}, "method": {"name": "r²SCAN on a slab, with HSE06 for the band edges that are marked so", "program": "dft", "known_error": "In our tests on ten faces, ionisation energies were on average 0.4 eV off in HSE06 and 0.8 in r²SCAN, and up to 1.1 and 1.7 too low (MgO), and seven faces' affinities 0.3 and 0.4 eV off on average, and up to 0.9 and 1.2; the surface energy is untested."}, "notes": ["The band edges are the crystal's own, and leave out the face's states in the gap.", "The cut breaks 8.7 Be–S (2.10 Å) bonds per nm², for the two new faces together.", "The slab is bare and stoichiometric. A learned potential (PET-OMat) chose its cut and starting positions, from which r²SCAN relaxed it, with its middle held. A reconstruction may have been missed.", "The remaining notes are on the crystal's structure and ground state.", "The gap in r²SCAN is typically 20 to 30% too narrow, by our tests."], "values": {"surface_energy_J_per_m2": 0.5, "ionisation_energy_eV": 6.56, "electron_affinity_eV": 3.86, "ionisation_energy_hse06_eV": 6.93, "electron_affinity_hse06_eV": 3.68, "gap_at_face_eV": 2.24, "filled_surface_states_above_valence_top_eV": 0.46, "tensile_surface_stress_averaged_over_directions_N_per_m": 0.0, "outer_atoms_move_out_from_slab_middle_A": {"S": 0.07}}, "structure": {"cell": {"a": 3.695, "b": 6.698, "c": 6.224}, "sites": [["Cd", "2a", 0, 0.1755, 0], ["Be", "2b", 0.5, 0.3453, 0.4942], ["S", "2a", 0, 0.193, 0.4058], ["S", "2b", 0.5, 0.3787, 0.8335]], "relaxed_in": "r²SCAN", "starting_structure": "a calculated one from the Alexandria database", "slab": {"atoms": 24, "thickness_A": 20.1, "surface_cell": {"a": 3.69, "b": 6.22, "gamma": 90.0}}}, "ground_state": {"method": "r²SCAN", "program": "dft", "energy_above_hull_meV_per_atom": 63, "magnetic_order": "none"}, "notes_on_the_results": {"notes": ["Another cut of this face gives 0.57 J/m²."]}, "run_times": {"this_property": ["The learned potential PET-OMat, first guess at the structure, which DFT may not use (8 atoms): 11 s on 4 vCPUs (AMD EPYC).", "The learned potential PET-OMat, screening and relaxations of candidate slabs, 3 runs (at most 128 atoms): from 25 s (1 face) to 5.7 min (13 faces) on 16 vCPUs, summing to 7.3 min.", "r²SCAN relaxation in a fixed cell, 6 runs (cell with vacuum): from 8 s (24 atoms, 9 k-points, 4 steps) to 21 s (48 atoms, 9 k-points, 5 steps) on 16 vCPUs (AMD EPYC), summing to 82 s.", "r²SCAN relaxation in a fixed cell, 2 runs (16 atoms, 15 k-points, cell with vacuum, 4 steps): 30 to 31 s each on 4 vCPUs (Intel Xeon).", "r²SCAN single point, 4 runs (12 k-points, cell with vacuum): from 10 s (32 atoms) to 13 s (40 atoms) on 16 vCPUs (AMD EPYC), summing to 45 s.", "r²SCAN single point, 12 runs: from 8 s (16 atoms, 8 k-points, cell with vacuum) to 53 s (24 atoms, 24 k-points, cell with vacuum) on 4 vCPUs, summing to 5.2 min.", "r²SCAN single point with band energies, 4 runs (cell with vacuum): from 14 s (24 atoms, 24 k-points, bands at 26 k-points) to 28 s (40 atoms, 12 k-points, bands at 16 k-points) on 16 vCPUs (AMD EPYC), summing to 89 s.", "r²SCAN single point with band energies, 2 runs (8 atoms, bands at 1 k-point): 11 s (54 k-points) and 12 s (72 k-points) on 4 vCPUs (Intel Xeon).", "HSE06 single point, 5 runs: from 12 s (8 atoms, 72 k-points) to 27 s (32 atoms, 4 k-points, cell with vacuum) on 16 vCPUs (AMD EPYC), summing to 81 s.", "Together these used 3.7 vCPU-hours.", "These runs were for 4 cuts of its faces together."]}}